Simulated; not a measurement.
{"formula": "CuAlO2", "space_group": "R-3m", "property": "point defect", "of": {"defect": "Cu on Al's site"}, "method": {"name": "r²SCAN supercell at one k-point, searched from several starting structures in PBEsol, relaxed in VASP, given its energies by single points in our DFT code, corrected for its size, and set against HSE06's band edges", "program": "VASP 6.6.1 for the supercells' structures, with our DFT code for their energies, our DFT code for the band edges and the permittivity, and pydefect 0.10.1 for the correction", "known_error": "This sort of defect wasn't checked systematically, but donors' levels deeper than 0.1 eV were 0.4 eV from measured ones on average, and anion vacancies' 0.6 eV; formation energies were 0.5 eV off for Schottky and Frenkel pairs, nearly all in halides, and a like calculation of neutral oxygen vacancies was 0.8 eV off. All those tests but the oxygen vacancies' had VASP's energies for the supercells, and not our DFT code's. The cells weren't relaxed again in our DFT code, which would usually change the energies only slightly."}, "notes": ["Charges from 0 to −4 were calculated, in a supercell of 80 atoms whose images lie 9.9 Å apart. There, at one mean-value k-point, away from Γ, VASP relaxed 14 defect structures with PBEsol, and then, with r²SCAN, the best at each charge that the defect held. A relaxation stops, often at its first step in the second functional, once it is predicted to gain under 4 meV more in the first or 8 meV in the second, and that gain is counted. One that runs out of steps may have up to 50 meV left. The size correction (after Kumagai and Oba) uses a static permittivity of 6.7 to 10.2 by axis.", "Each charge's spin was chosen in PBEsol, at a k-point that splits degenerate levels, so a higher one may be the true one. Only the nearest neighbours are listed, so longer bonds may be left out. HSE06 often makes so wide a gap too narrow, by a few tenths of an eV or, in the widest, by over 2 eV, so levels may lie further from one edge or both than is given, and one just inside the true gap may be missed. The edges' error also passes into the formation energies of charged states, and of those with a shallow or localised carrier.", "The remaining notes are on the crystal's structure and ground state.", "r²SCAN puts Cu's and Ag's filled d levels too high, so such a compound's gap is typically 0.8 to 1.5 eV too narrow, and can close."], "caution": "Some of these results are doubtful; see the notes after them.", "values": {"host_band_gap_eV": 3.48, "stable_charges": null, "transition_levels": [{"charges": "0/-1", "above_valence_band_eV": null, "below_conduction_band_eV": null}, {"charges": "-1/-2", "above_valence_band_eV": 3.07, "below_conduction_band_eV": 0.42}], "formation_energy_with_fermi_level_at_valence_band_top_eV": {"0": null, "-1": 1.83, "-2": 4.9}, "formation_energy_with_fermi_level_in_mid_gap_eV": 0.09, "growth_for_these_energies": {"favours_the_defect": "most", "chemical_potentials_from_elements_at_0_K_eV": {"Cu": 0.0, "Al": -6.07}, "in_equilibrium_with": ["solid CuO from the Materials Project"]}, "opposite_growth": {"chemical_potentials_from_elements_at_0_K_eV": {"Cu": 0.0, "Al": -5.64}, "in_equilibrium_with": ["elemental Cu", "solid Al₂O₃ from the Materials Project"], "adds_to_formation_energy_eV": 0.43}, "unpaired_electrons": {"0": 2, "-1": 1, "-2": 0}}, "structure": {"cell": {"a": 2.845, "c": 16.943}, "sites": [["Cu", "3a", 0, 0, 0], ["Al", "3b", 0, 0, 0.5], ["O", "6c", 0, 0, 0.1098]], "relaxed_in": "r²SCAN", "starting_structure": "a calculated one from the Materials Project"}, "ground_state": {"method": "r²SCAN", "program": "our DFT code", "energy_above_hull_meV_per_atom": 0, "magnetic_order": "none"}, "notes_on_the_results": {"notes": ["Aligned by the mean electrostatic potential, HSE06's valence-band top lies 0.87 eV below r²SCAN's, and its conduction-band bottom 0.35 eV above r²SCAN's, whose gap is 2.26 eV with the supercell's settings. Unless it is said below, a deep level stays put while those edges move, so its depth changes by that edge's shift.", "The formation energies and levels are from single points in our DFT code with r²SCAN, at the same k-point, on the structures that VASP relaxed: the perfect cell's and the defect's at charges of 0, −1 and −2. The elements' energies are our DFT code's too, as the chemical potentials are. The structures, the spins, the orbitals that decide which states count and the relaxation that follows a capture are VASP's. So are r²SCAN's own gap and band edges above.", "At a charge of −2, it has 6 O at 2.12 Å, where Al had 6 O at 1.90 Å. At a charge of −1, with one unpaired electron and 65% of the atoms' spin on one Cu, it has 6 O at 1.99 to 2.13 Å, where Al had 6 O at 1.90 Å. At a charge of 0, with two unpaired electrons and 42% of the atoms' spin on one Cu, it has 6 O at 2.00 Å, where Al had 6 O at 1.90 Å.", "The following capture's numbers are only for information, and aren't settled, since the energy of one of its two charges isn't. At a charge of 0 the defect can capture an electron from the conduction-band bottom, which frees 2.07 eV. The atoms then move, by 1.1 amu^½ Å in mass-weighted distance, and give 0.38 eV to phonons, so the emission peaks at 1.69 eV. Of that relaxation, 0.15 eV is the correction for the cell's size, mostly for the ions' polarisation beyond it. The motion and its forces are only those within the cell. By the forces that set off that motion, the phonons' mean energy is 64 meV. That makes the band 0.37 eV wide at half its height in the cold, and 0.40 eV at 300 K. The classical barrier to capture and the Huang–Rhys factor are too sensitive to the small forces that were left on the initial structure to be given. Any error in HSE06's gap passes into these energies. Stiff modes rule the phonons' mean energy, so a Huang–Rhys factor made from it would be a lower bound. In our tests in GaN, this method's emission peaks were 0.15 to 0.9 eV too low.", "Where Cu has a partly filled d or f shell, its levels are less sure, since r²SCAN misplaces such a shell. No run was made at a positive charge, since the search stops where PBEsol shows no level of the defect's own for more holes, so such a state isn't ruled out.", "This method gives each carrier all of its band edge's move from r²SCAN to HSE06, or none of it, though a carrier may really take a part. Carriers that several atoms near the defect share are given none, which may leave the calculated state too low at a charge of 0. So the energy at a charge of 0 turns on that, and isn't settled. That leaves the list of stable charges and the level (0/−1) unsettled.", "These numbers aren't settled, and are only for information. The charges that came out stable are 0, −1 and −2. With the Fermi level at the valence-band top, the formation energy came out at 0.41 eV at a charge of 0. Counted from the valence-band top, the runs put the level (0/−1) at 1.42 eV.", "O₂ is taken as no richer than at 1000 K and 1 bar, and all else is at 0 K. With the Fermi level less than 1.66 eV below the conduction-band bottom its energy is below zero, so it would form until it had pushed the Fermi level back."]}, "run_times": {"this_property": ["Our DFT code, r²SCAN single point, 5 runs: from 4 s (4 atoms, 256 k-points) to 69 s (80 atoms, 1 k-point, spin-polarised) on 4 vCPUs (Intel Xeon), summing to 3.1 min.", "Our DFT code, HSE06 single point with band energies (4 atoms, 256 k-points, bands at 5 k-points): 23 s on 16 vCPUs (AMD EPYC).", "Our DFT code, r²SCAN single point with band energies (4 atoms, 500 k-points, bands at 4 k-points): 5 s on 4 vCPUs (AMD EPYC).", "Our DFT code, r²SCAN DFPT Γ-point phonons, permittivity and Born charges with their ground state (4 atoms, 400 k-points, further k-points of its own for the field's response): 13 s on 4 vCPUs (AMD EPYC).", "pydefect, finite-size charge corrections, 14 runs: 2 to 3 s each on 4 vCPUs, summing to 31 s.", "Its runs, timed or not, include those on the perfect crystal, and any on an element, but not those behind its hull of competing phases."]}}